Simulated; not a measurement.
{"material": "amorphous Ta₀.₇Sc₀.₃O₂.₂ on GaN", "family": "amorphous insulators on GaN and silicon carbide", "design": {"channel": "GaN", "host": "Ta", "guest": "Sc", "share": 0.3, "nitrogen": 0}, "what": "one periodic stack of amorphous Ta₀.₇Sc₀.₃O₂.₂ and GaN(0001), with two interfaces", "formula": "Ga120Sc10Ta24H18N120O84", "method": "Quenched from the melt with the learned potential PET-MAD, and partly relaxed in r²SCAN with the channel's inner planes held. The barriers use this stack's line-up, HSE06 edges for the channel, and dielectric-dependent PBE0 edges for the vibrating glass. The channel is two mirrored halves, whose backs are capped with hydrogen and face each other across a gap.", "check_against_measurements": {"summary": "Barriers for holes were compared with 18 photoemission values from three groups, mostly of simple oxides on GaN. A change of insulator within one group's values was 0.63 eV off, against 1.03 eV for predicting no change, but among the metal oxides alone it was hardly better than predicting no change. Barriers for electrons failed the same check (1.6 eV off, no better than no change), and oxynitrides, the interface's own dipole and the other properties are unchecked.", "properties": {"barrier for holes": {"bar": "missed, with an error in a change of 0.63 eV, where 0.5 was allowed and predicting no change gives 1.03", "least_change_taken_as_resolved": "0.65 eV"}}, "failed": {"barrier for electrons": "an error in a change of 1.63 eV, against a bar of 0.50 and 1.60 for predicting no change"}}, "known_limit": "Against 12 measured cases on GaN and SiC, ten of this method's conduction edges were within about 0.8 eV, as often high as low. MgO's was about 3 eV too low, and that of an oxide of Al and Ti 1.5 eV too high. So a change in the barrier for electrons between insulators was no better than predicting none.", "caveats": ["By our own rule, a cell is partly crystallised if its cations' strongest Bragg peak is over half a perfect crystal's. Glassy ones have 0.15 to 0.4 of it, and some lie between.", "The hybrid's gaps of these glasses can miss those of real films by about 2 eV either way. Silica's is 9.9 eV against a measured 8.9 (Afanas'ev and Stesmans, 2000), and MgO's barriers on GaN are 2.3 eV for holes and 0.1 for electrons, against a measured 1.2 and 2.8 (Supardan and colleagues, 2019)."], "against_photoemission": "This very pair wasn't compared. In the check's Ta₂O₅ on GaN, the insulator's conduction edge over the channel's valence edge is 0.78 eV above one group's measured value, and the barrier for holes is 0.44 eV above one group's measured value. This design may miss by another amount.", "quench_ps": 13.8, "partly_crystallised": false, "strongest_bragg_peak_of_the_cations": 0.296, "barriers_ev": {"electrons": 1.893, "holes": 0.782}, "r2scan_gap_at_one_k_point_ev": 2.402, "largest_force_left_ev_angstrom": 0.104, "structure_from_learned_potential": {"lattice_angstrom": [[9.567, 5.524, 0.0], [-9.567, 5.524, 0.0], [0.0, 0.0, 46.998]], "sites_fractional": [["Ga", 0.0051, 0.5039, 0.5959], ["Ga", 0.1691, 0.8348, 0.5957], ["Ga", 0.9998, 0.9987, 0.5974], ["Ga", 0.1683, 0.3385, 0.5972], ["Ga", 0.3385, 0.6702, 0.5957], ["Ga", 0.3378, 0.1702, 0.5982], ["Ga", 0.5028, 0.5027, 0.5962], ["Ga", 0.6704, 0.8387, 0.5967], ["Ga", 0.5041, 0.0037, 0.5961], ["Ga", 0.6687, 0.3361, 0.5985], ["Ga", 0.836, 0.6696, 0.5949], ["Ga", 0.8354, 0.1674, 0.5965], ["N", 0.172, 0.6711, 0.5825], ["N", 0.3358, 0.0035, 0.584], ["N", 0.1684, 0.1684, 0.5853], ["N", 0.336, 0.5014, 0.5826], ["N", 0.5038, 0.8381, 0.5828], ["N", 0.5024, 0.3354, 0.5834], ["N", 0.6687, 0.6706, 0.5832], ["N", 0.8369, 0.0015, 0.5829], ["N", 0.6702, 0.1718, 0.5834], ["N", 0.8355, 0.5009, 0.5837], ["N", 0.0029, 0.8351, 0.5823], ["N", 0.0012, 0.3341, 0.5833], ["Ga", 0.1675, 0.6674, 0.5413], ["Ga", 0.3337, 0.0008, 0.5419], ["Ga", 0.167, 0.1669, 0.5426], ["Ga", 0.3336, 0.4999, 0.5414], ["Ga", 0.5006, 0.834, 0.5415], ["Ga", 0.5004, 0.3334, 0.5419], ["Ga", 0.6666, 0.6673, 0.5416], ["Ga", 0.8338, 0.9999, 0.5416], ["Ga", 0.6674, 0.1679, 0.5419], ["Ga", 0.8332, 0.4993, 0.5419], ["Ga", 0.0004, 0.8339, 0.5412], ["Ga", 0.0002, 0.333, 0.5418], ["N", 0.0, 0.5, 0.5281], ["N", 0.1667, 0.8333, 0.5281], ["N", 0.0, 0.0, 0.5281], ["N", 0.1667, 0.3333, 0.5281], ["N", 0.3333, 0.6667, 0.5281], ["N", 0.3333, 0.1667, 0.5281], ["N", 0.5, 0.5, 0.5281], ["N", 0.6667, 0.8333, 0.5281], ["N", 0.5, 0.0, 0.5281], ["N", 0.6667, 0.3333, 0.5281], ["N", 0.8333, 0.6667, 0.5281], ["N", 0.8333, 0.1667, 0.5281], ["Ga", 0.0, 0.5, 0.4865], ["Ga", 0.1667, 0.8333, 0.4865], ["Ga", 0.0, 0.0, 0.4865], ["Ga", 0.1667, 0.3333, 0.4865], ["Ga", 0.3333, 0.6667, 0.4865], ["Ga", 0.3333, 0.1667, 0.4865], ["Ga", 0.5, 0.5, 0.4865], ["Ga", 0.6667, 0.8333, 0.4865], ["Ga", 0.5, 0.0, 0.4865], ["Ga", 0.6667, 0.3333, 0.4865], ["Ga", 0.8333, 0.6667, 0.4865], ["Ga", 0.8333, 0.1667, 0.4865], ["N", 0.1667, 0.6667, 0.4729], ["N", 0.3333, 1.0, 0.4729], ["N", 0.1667, 0.1667, 0.4729], ["N", 0.3333, 0.5, 0.4729], ["N", 0.5, 0.8333, 0.4729], ["N", 0.5, 0.3333, 0.4729], ["N", 0.6667, 0.6667, 0.4729], ["N", 0.8333, 1.0, 0.4729], ["N", 0.6667, 0.1667, 0.4729], ["N", 0.8333, 0.5, 0.4729], ["N", 0.0, 0.8333, 0.4729], ["N", 1.0, 0.3333, 0.4729], ["Ga", 0.1667, 0.6667, 0.4312], ["Ga", 0.3333, 1.0, 0.4312], ["Ga", 0.1667, 0.1667, 0.4312], ["Ga", 0.3333, 0.5, 0.4312], ["Ga", 0.5, 0.8333, 0.4312], ["Ga", 0.5, 0.3333, 0.4312], ["Ga", 0.6667, 0.6667, 0.4312], ["Ga", 0.8333, 1.0, 0.4312], ["Ga", 0.6667, 0.1667, 0.4312], ["Ga", 0.8333, 0.5, 0.4312], ["Ga", 0.0, 0.8333, 0.4312], ["Ga", 1.0, 0.3333, 0.4312], ["N", 0.0, 0.5, 0.4176], ["N", 0.1667, 0.8333, 0.4176], ["N", 0.0, 0.0, 0.4176], ["N", 0.1667, 0.3333, 0.4176], ["N", 0.3333, 0.6667, 0.4176], ["N", 0.3333, 0.1667, 0.4176], ["N", 0.5, 0.5, 0.4176], ["N", 0.6667, 0.8333, 0.4176], ["N", 0.5, 0.0, 0.4176], ["N", 0.6667, 0.3333, 0.4176], ["N", 0.8333, 0.6667, 0.4176], ["N", 0.8333, 0.1667, 0.4176], ["Ga", 0.0, 0.5, 0.376], ["Ga", 0.1667, 0.8333, 0.376], ["Ga", 0.0, 0.0, 0.376], ["Ga", 0.1667, 0.3333, 0.376], ["Ga", 0.3333, 0.6667, 0.376], ["Ga", 0.3333, 0.1667, 0.376], ["Ga", 0.5, 0.5, 0.376], ["Ga", 0.6667, 0.8333, 0.376], ["Ga", 0.5, 0.0, 0.376], ["Ga", 0.6667, 0.3333, 0.376], ["Ga", 0.8333, 0.6667, 0.376], ["Ga", 0.8333, 0.1667, 0.376], ["N", 0.1667, 0.6667, 0.3623], ["N", 0.3333, 1.0, 0.3623], ["N", 0.1667, 0.1667, 0.3623], ["N", 0.3333, 0.5, 0.3623], ["N", 0.5, 0.8333, 0.3623], ["N", 0.5, 0.3333, 0.3623], ["N", 0.6667, 0.6667, 0.3623], ["N", 0.8333, 1.0, 0.3623], ["N", 0.6667, 0.1667, 0.3623], ["N", 0.8333, 0.5, 0.3623], ["N", 0.0, 0.8333, 0.3623], ["N", 1.0, 0.3333, 0.3623], ["H", 0.3333, 1.0, 0.3406], ["H", 0.1667, 0.1667, 0.3406], ["H", 0.3333, 0.5, 0.3406], ["H", 0.5, 0.8333, 0.3406], ["H", 0.6667, 0.6667, 0.3406], ["H", 0.6667, 0.1667, 0.3406], ["H", 0.8333, 0.5, 0.3406], ["H", 0.0, 0.8333, 0.3406], ["H", 1.0, 0.3333, 0.3406], ["Ga", 0.9993, 0.4992, 0.0006], ["Ga", 0.1692, 0.8332, 0.0003], ["Ga", 0.9998, 0.9986, 1.0], ["Ga", 0.1624, 0.3292, 0.0019], ["Ga", 0.3316, 0.6636, 0.0011], ["Ga", 0.336, 0.1675, 0.9996], ["Ga", 0.4997, 0.4992, 0.0014], ["Ga", 0.6656, 0.8323, 0.0005], ["Ga", 0.4992, 0.9998, 0.9982], ["Ga", 0.6669, 0.3342, 0.0008], ["Ga", 0.8345, 0.6634, 0.0012], ["Ga", 0.8279, 0.1626, 0.9989], ["N", 0.1661, 0.6648, 0.0142], ["N", 0.3346, 0.0003, 0.0137], ["N", 0.1663, 0.1638, 0.0132], ["N", 0.3316, 0.497, 0.0145], ["N", 0.4989, 0.8325, 0.0128], ["N", 0.5006, 0.3342, 0.0142], ["N", 0.6671, 0.6653, 0.0138], ["N", 0.8331, 0.9993, 0.0136], ["N", 0.6637, 0.1659, 0.0135], ["N", 0.8338, 0.499, 0.0145], ["N", 0.001, 0.832, 0.0136], ["N", 0.9952, 0.3298, 0.0132], ["Ga", 0.1666, 0.6666, 0.0554], ["Ga", 0.3342, 0.0003, 0.0549], ["Ga", 0.1669, 0.1658, 0.0551], ["Ga", 0.3334, 0.4998, 0.0557], ["Ga", 0.5, 0.8339, 0.0549], ["Ga", 0.5001, 0.3332, 0.0554], ["Ga", 0.6669, 0.6666, 0.0554], ["Ga", 0.8336, 0.0004, 0.055], ["Ga", 0.6661, 0.1662, 0.0549], ["Ga", 0.8334, 0.4998, 0.0557], ["Ga", 0.0006, 0.8334, 0.0552], ["Ga", 0.9986, 0.3326, 0.0551], ["N", 0.0, 0.5, 0.0689], ["N", 0.1667, 0.8333, 0.0689], ["N", 0.0, 0.0, 0.0689], ["N", 0.1667, 0.3333, 0.0689], ["N", 0.3333, 0.6667, 0.0689], ["N", 0.3333, 0.1667, 0.0689], ["N", 0.5, 0.5, 0.0689], ["N", 0.6667, 0.8333, 0.0689], ["N", 0.5, 0.0, 0.0689], ["N", 0.6667, 0.3333, 0.0689], ["N", 0.8333, 0.6667, 0.0689], ["N", 0.8333, 0.1667, 0.0689], ["Ga", 0.0, 0.5, 0.1105], ["Ga", 0.1667, 0.8333, 0.1105], ["Ga", 0.0, 0.0, 0.1105], ["Ga", 0.1667, 0.3333, 0.1105], ["Ga", 0.3333, 0.6667, 0.1105], ["Ga", 0.3333, 0.1667, 0.1105], ["Ga", 0.5, 0.5, 0.1105], ["Ga", 0.6667, 0.8333, 0.1105], ["Ga", 0.5, 0.0, 0.1105], ["Ga", 0.6667, 0.3333, 0.1105], ["Ga", 0.8333, 0.6667, 0.1105], ["Ga", 0.8333, 0.1667, 0.1105], ["N", 0.1667, 0.6667, 0.1241], ["N", 0.3333, 1.0, 0.1241], ["N", 0.1667, 0.1667, 0.1241], ["N", 0.3333, 0.5, 0.1241], ["N", 0.5, 0.8333, 0.1241], ["N", 0.5, 0.3333, 0.1241], ["N", 0.6667, 0.6667, 0.1241], ["N", 0.8333, 1.0, 0.1241], ["N", 0.6667, 0.1667, 0.1241], ["N", 0.8333, 0.5, 0.1241], ["N", 0.0, 0.8333, 0.1241], ["N", 1.0, 0.3333, 0.1241], ["Ga", 0.1667, 0.6667, 0.1658], ["Ga", 0.3333, 1.0, 0.1658], ["Ga", 0.1667, 0.1667, 0.1658], ["Ga", 0.3333, 0.5, 0.1658], ["Ga", 0.5, 0.8333, 0.1658], ["Ga", 0.5, 0.3333, 0.1658], ["Ga", 0.6667, 0.6667, 0.1658], ["Ga", 0.8333, 1.0, 0.1658], ["Ga", 0.6667, 0.1667, 0.1658], ["Ga", 0.8333, 0.5, 0.1658], ["Ga", 0.0, 0.8333, 0.1658], ["Ga", 1.0, 0.3333, 0.1658], ["N", 0.0, 0.5, 0.1794], ["N", 0.1667, 0.8333, 0.1794], ["N", 0.0, 0.0, 0.1794], ["N", 0.1667, 0.3333, 0.1794], ["N", 0.3333, 0.6667, 0.1794], ["N", 0.3333, 0.1667, 0.1794], ["N", 0.5, 0.5, 0.1794], ["N", 0.6667, 0.8333, 0.1794], ["N", 0.5, 0.0, 0.1794], ["N", 0.6667, 0.3333, 0.1794], ["N", 0.8333, 0.6667, 0.1794], ["N", 0.8333, 0.1667, 0.1794], ["Ga", 0.0, 0.5, 0.221], ["Ga", 0.1667, 0.8333, 0.221], ["Ga", 0.0, 0.0, 0.221], ["Ga", 0.1667, 0.3333, 0.221], ["Ga", 0.3333, 0.6667, 0.221], ["Ga", 0.3333, 0.1667, 0.221], ["Ga", 0.5, 0.5, 0.221], ["Ga", 0.6667, 0.8333, 0.221], ["Ga", 0.5, 0.0, 0.221], ["Ga", 0.6667, 0.3333, 0.221], ["Ga", 0.8333, 0.6667, 0.221], ["Ga", 0.8333, 0.1667, 0.221], ["N", 0.1667, 0.6667, 0.2347], ["N", 0.3333, 1.0, 0.2347], ["N", 0.1667, 0.1667, 0.2347], ["N", 0.3333, 0.5, 0.2347], ["N", 0.5, 0.8333, 0.2347], ["N", 0.5, 0.3333, 0.2347], ["N", 0.6667, 0.6667, 0.2347], ["N", 0.8333, 1.0, 0.2347], ["N", 0.6667, 0.1667, 0.2347], ["N", 0.8333, 0.5, 0.2347], ["N", 0.0, 0.8333, 0.2347], ["N", 1.0, 0.3333, 0.2347], ["H", 0.3333, 1.0, 0.2564], ["H", 0.1667, 0.1667, 0.2564], ["H", 0.3333, 0.5, 0.2564], ["H", 0.5, 0.8333, 0.2564], ["H", 0.6667, 0.6667, 0.2564], ["H", 0.6667, 0.1667, 0.2564], ["H", 0.8333, 0.5, 0.2564], ["H", 0.0, 0.8333, 0.2564], ["H", 1.0, 0.3333, 0.2564], ["O", 0.8233, 0.1361, 0.635], ["Ta", 0.4978, 0.1498, 0.6613], ["O", 0.3315, 0.7884, 0.7921], ["O", 0.121, 0.6024, 0.8611], ["O", 0.5988, 0.0548, 0.7884], ["O", 0.2723, 0.3926, 0.861], ["O", 0.7235, 0.5953, 0.8382], ["O", 0.1872, 0.3662, 0.6366], ["O", 0.8408, 0.6715, 0.6349], ["O", 0.363, 0.1783, 0.9612], ["O", 0.0299, 0.6887, 0.8111], ["O", 0.0511, 0.1604, 0.8825], ["O", 0.5377, 0.0659, 0.8512], ["Ta", 0.8423, 0.4792, 0.9333], ["O", 0.8235, 0.7065, 0.7819], ["Ta", 0.6002, 0.9488, 0.8614], ["O", 0.1802, 0.0957, 0.8471], ["O", 0.5147, 0.5106, 0.6361], ["Ta", 0.6203, 0.2253, 0.7846], ["O", 0.9526, 0.7436, 0.8649], ["O", 0.6523, 0.0063, 0.9044], ["O", 0.9969, 0.6185, 0.9115], ["O", 0.5207, 0.6694, 0.7657], ["O", 0.177, 0.794, 0.725], ["Ta", 0.6989, 0.0258, 0.663], ["Ta", 0.2499, 0.2096, 0.8832], ["Ta", 0.5183, 0.6852, 0.6615], ["O", 0.3464, 0.357, 0.9155], ["O", 0.6446, 0.6481, 0.6796], ["O", 0.5817, 0.8481, 0.8279], ["O", 0.3886, 0.0267, 0.6885], ["Ta", 0.6612, 0.1231, 0.9324], ["Sc", 0.3774, 0.0986, 0.8406], ["O", 0.1245, 0.3908, 0.7505], ["Sc", 0.5454, 0.8535, 0.788], ["O", 0.6547, 0.3425, 0.6379], ["O", 0.4229, 0.2428, 0.8688], ["Ta", 0.4951, 0.3384, 0.726], ["O", 0.8091, 0.0358, 0.693], ["Ta", 0.1781, 0.5256, 0.6594], ["O", 0.0296, 0.2208, 0.8202], ["Ta", 0.1993, 0.6833, 0.8182], ["O", 0.3287, 0.4379, 0.7873], ["Sc", 0.5097, 0.3322, 0.935], ["O", 0.8108, 0.8027, 0.9059], ["O", 0.983, 0.9574, 0.6361], ["O", 0.5028, 0.0051, 0.9588], ["Ta", 0.7008, 0.707, 0.7543], ["O", 0.324, 0.6658, 0.7332], ["Ta", 0.0643, 0.6283, 0.7071], ["O", 0.7447, 0.9055, 0.7712], ["Ta", 0.9829, 0.0817, 0.8463], ["O", 0.355, 0.6629, 0.6345], ["O", 0.8479, 0.2021, 0.7518], ["Ta", 0.9637, 0.3867, 0.7664], ["O", 0.8089, 0.3611, 0.7919], ["O", 0.5257, 0.8416, 0.6807], ["O", 0.6759, 0.8157, 0.9613], ["O", 0.3126, 0.6317, 0.9619], ["Sc", 0.3306, 0.3434, 0.6585], ["O", 0.5199, 0.1689, 0.9192], ["O", 0.9999, 0.0762, 0.735], ["O", 0.8372, 0.6665, 0.9604], ["Ta", 0.0056, 0.824, 0.6558], ["Ta", 0.8845, 0.7247, 0.8206], ["O", 0.7905, 0.1389, 0.961], ["Sc", 0.7272, 0.6303, 0.8806], ["O", 0.0472, 0.5182, 0.6337], ["O", 0.5897, 0.9523, 0.7329], ["O", 0.5822, 0.2541, 0.7467], ["O", 0.9623, 0.5133, 0.7409], ["Ta", 0.1226, 0.7547, 0.8762], ["O", 0.5237, 0.3346, 0.6862], ["O", 0.44, 0.7866, 0.8772], ["Ta", 0.7792, 0.011, 0.7362], ["O", 0.4779, 0.4905, 0.9613], ["Ta", 0.3647, 0.5894, 0.874], ["O", 0.351, 0.5256, 0.6772], ["O", 0.6402, 0.5204, 0.7392], ["O", 0.6971, 0.4933, 0.9126], ["O", 0.2222, 0.0666, 0.908], ["O", 0.0592, 0.4556, 0.6911], ["Sc", 0.2116, 0.4027, 0.8198], ["O", 0.2489, 0.8298, 0.9079], ["O", 0.2421, 0.8611, 0.8449], ["O", 0.3614, 0.1868, 0.6384], ["Sc", 0.325, 0.0102, 0.9353], ["O", 0.1896, 0.2234, 0.6871], ["Sc", 0.1744, 0.6758, 0.9383], ["O", 0.982, 0.9753, 0.9606], ["O", 0.6545, 0.8446, 0.6362], ["O", 0.7731, 0.8243, 0.7239], ["O", 0.0722, 0.9291, 0.69], ["O", 0.8001, 0.0336, 0.8568], ["Ta", 0.3218, 0.5134, 0.7517], ["O", 0.1963, 0.836, 0.9618], ["O", 0.1507, 0.8345, 0.6354], ["O", 0.4811, 0.2182, 0.8068], ["Ta", 0.3131, 0.469, 0.9426], ["O", 0.5175, 0.0253, 0.6356], ["O", 0.9949, 0.5204, 0.9614], ["Ta", 0.8291, 0.8212, 0.9444], ["O", 0.0998, 0.4957, 0.7989], ["O", 0.3167, 0.1679, 0.7335], ["Sc", 0.3821, 0.8468, 0.7114], ["O", 0.8092, 0.3129, 0.9182], ["O", 0.9328, 0.6466, 0.6837], ["Sc", 0.6969, 0.5193, 0.6601], ["O", 0.663, 0.1633, 0.6786], ["O", 0.9229, 0.9068, 0.826], ["O", 0.6826, 0.3662, 0.9617], ["O", 0.5333, 0.6033, 0.8809], ["O", 0.2638, 0.5514, 0.9107], ["O", 0.2271, 0.7016, 0.6801], ["Ta", 0.1422, 0.089, 0.7136], ["O", 0.3841, 0.4273, 0.7266], ["O", 0.3185, 0.6099, 0.8339], ["O", 0.1637, 0.336, 0.9621]]}, "structure_after_r2scan": {"lattice_angstrom": [[9.567, 5.524, 0.0], [-9.567, 5.524, 0.0], [0.0, 0.0, 46.998]], "sites_fractional": [["Ga", 0.003, 0.5019, 0.596], ["Ga", 0.1669, 0.8331, 0.5962], ["Ga", 0.9976, 0.9968, 0.5975], ["Ga", 0.1665, 0.3367, 0.5973], ["Ga", 0.3363, 0.6684, 0.596], ["Ga", 0.3357, 0.1688, 0.5981], ["Ga", 0.5006, 0.5008, 0.5965], ["Ga", 0.6682, 0.8368, 0.5969], ["Ga", 0.5018, 0.0021, 0.5962], ["Ga", 0.6665, 0.3342, 0.5986], ["Ga", 0.8338, 0.6677, 0.5953], ["Ga", 0.8334, 0.1654, 0.5969], ["N", 0.1702, 0.6696, 0.5827], ["N", 0.3336, 0.0019, 0.584], ["N", 0.1664, 0.1667, 0.5852], ["N", 0.3343, 0.5, 0.5827], ["N", 0.5019, 0.8366, 0.5829], ["N", 0.5006, 0.3341, 0.5834], ["N", 0.6669, 0.669, 0.5834], ["N", 0.8348, 0.9997, 0.583], ["N", 0.6684, 0.17, 0.5835], ["N", 0.8338, 0.4994, 0.5838], ["N", 0.0009, 0.8332, 0.5824], ["N", 0.9992, 0.3321, 0.5834], ["Ga", 0.1674, 0.6674, 0.5415], ["Ga", 0.3334, 0.0006, 0.542], ["Ga", 0.1668, 0.1667, 0.5427], ["Ga", 0.3335, 0.4998, 0.5416], ["Ga", 0.5004, 0.8339, 0.5416], ["Ga", 0.5003, 0.3334, 0.5421], ["Ga", 0.6664, 0.6671, 0.5418], ["Ga", 0.8337, 0.9999, 0.5418], ["Ga", 0.6673, 0.1678, 0.542], ["Ga", 0.833, 0.4992, 0.542], ["Ga", 0.0002, 0.8336, 0.5414], ["Ga", 0.9999, 0.3328, 0.5419], ["N", 0.0, 0.5, 0.5281], ["N", 0.1667, 0.8333, 0.5281], ["N", 0.0, 0.0, 0.5281], ["N", 0.1667, 0.3333, 0.5281], ["N", 0.3333, 0.6667, 0.5281], ["N", 0.3333, 0.1667, 0.5281], ["N", 0.5, 0.5, 0.5281], ["N", 0.6667, 0.8333, 0.5281], ["N", 0.5, 0.0, 0.5281], ["N", 0.6667, 0.3333, 0.5281], ["N", 0.8333, 0.6667, 0.5281], ["N", 0.8333, 0.1667, 0.5281], ["Ga", 0.0, 0.5, 0.4865], ["Ga", 0.1667, 0.8333, 0.4865], ["Ga", 0.0, 0.0, 0.4865], ["Ga", 0.1667, 0.3333, 0.4865], ["Ga", 0.3333, 0.6667, 0.4865], ["Ga", 0.3333, 0.1667, 0.4865], ["Ga", 0.5, 0.5, 0.4865], ["Ga", 0.6667, 0.8333, 0.4865], ["Ga", 0.5, 0.0, 0.4865], ["Ga", 0.6667, 0.3333, 0.4865], ["Ga", 0.8333, 0.6667, 0.4865], ["Ga", 0.8333, 0.1667, 0.4865], ["N", 0.1667, 0.6667, 0.4729], ["N", 0.3333, 1.0, 0.4729], ["N", 0.1667, 0.1667, 0.4729], ["N", 0.3333, 0.5, 0.4729], ["N", 0.5, 0.8333, 0.4729], ["N", 0.5, 0.3333, 0.4729], ["N", 0.6667, 0.6667, 0.4729], ["N", 0.8333, 1.0, 0.4729], ["N", 0.6667, 0.1667, 0.4729], ["N", 0.8333, 0.5, 0.4729], ["N", 0.0, 0.8333, 0.4729], ["N", 1.0, 0.3333, 0.4729], ["Ga", 0.1667, 0.6667, 0.4312], ["Ga", 0.3333, 1.0, 0.4312], ["Ga", 0.1667, 0.1667, 0.4312], ["Ga", 0.3333, 0.5, 0.4312], ["Ga", 0.5, 0.8333, 0.4312], ["Ga", 0.5, 0.3333, 0.4312], ["Ga", 0.6667, 0.6667, 0.4312], ["Ga", 0.8333, 1.0, 0.4312], ["Ga", 0.6667, 0.1667, 0.4312], ["Ga", 0.8333, 0.5, 0.4312], ["Ga", 0.0, 0.8333, 0.4312], ["Ga", 1.0, 0.3333, 0.4312], ["N", 0.0, 0.5, 0.4176], ["N", 0.1667, 0.8333, 0.4176], ["N", 0.0, 0.0, 0.4176], ["N", 0.1667, 0.3333, 0.4176], ["N", 0.3333, 0.6667, 0.4176], ["N", 0.3333, 0.1667, 0.4176], ["N", 0.5, 0.5, 0.4176], ["N", 0.6667, 0.8333, 0.4176], ["N", 0.5, 0.0, 0.4176], ["N", 0.6667, 0.3333, 0.4176], ["N", 0.8333, 0.6667, 0.4176], ["N", 0.8333, 0.1667, 0.4176], ["Ga", 0.0, 0.5, 0.376], ["Ga", 0.1667, 0.8333, 0.376], ["Ga", 0.0, 0.0, 0.376], ["Ga", 0.1667, 0.3333, 0.376], ["Ga", 0.3333, 0.6667, 0.376], ["Ga", 0.3333, 0.1667, 0.376], ["Ga", 0.5, 0.5, 0.376], ["Ga", 0.6667, 0.8333, 0.376], ["Ga", 0.5, 0.0, 0.376], ["Ga", 0.6667, 0.3333, 0.376], ["Ga", 0.8333, 0.6667, 0.376], ["Ga", 0.8333, 0.1667, 0.376], ["N", 0.1667, 0.6667, 0.3623], ["N", 0.3333, 1.0, 0.3623], ["N", 0.1667, 0.1667, 0.3623], ["N", 0.3333, 0.5, 0.3623], ["N", 0.5, 0.8333, 0.3623], ["N", 0.5, 0.3333, 0.3623], ["N", 0.6667, 0.6667, 0.3623], ["N", 0.8333, 1.0, 0.3623], ["N", 0.6667, 0.1667, 0.3623], ["N", 0.8333, 0.5, 0.3623], ["N", 0.0, 0.8333, 0.3623], ["N", 1.0, 0.3333, 0.3623], ["H", 0.3333, 1.0, 0.3406], ["H", 0.1667, 0.1667, 0.3406], ["H", 0.3333, 0.5, 0.3406], ["H", 0.5, 0.8333, 0.3406], ["H", 0.6667, 0.6667, 0.3406], ["H", 0.6667, 0.1667, 0.3406], ["H", 0.8333, 0.5, 0.3406], ["H", 0.0, 0.8333, 0.3406], ["H", 1.0, 0.3333, 0.3406], ["Ga", 0.9993, 0.5, 0.0005], ["Ga", 0.1694, 0.8339, 0.0003], ["Ga", 0.9997, 0.9992, 0.9997], ["Ga", 0.1628, 0.3301, 0.0016], ["Ga", 0.3318, 0.6643, 0.0009], ["Ga", 0.3361, 0.1678, 0.9995], ["Ga", 0.4995, 0.4998, 0.0011], ["Ga", 0.666, 0.833, 0.0003], ["Ga", 0.4994, 0.0006, 0.9981], ["Ga", 0.6669, 0.3349, 0.0007], ["Ga", 0.8346, 0.6641, 0.0009], ["Ga", 0.8277, 0.1632, 0.9987], ["N", 0.1663, 0.6653, 0.0141], ["N", 0.335, 0.001, 0.0137], ["N", 0.1664, 0.1645, 0.0131], ["N", 0.3318, 0.4977, 0.0145], ["N", 0.4994, 0.8333, 0.0127], ["N", 0.5008, 0.335, 0.0141], ["N", 0.6673, 0.6657, 0.0137], ["N", 0.8332, 0.0001, 0.0135], ["N", 0.6638, 0.1667, 0.0135], ["N", 0.834, 0.4999, 0.0144], ["N", 0.0011, 0.8326, 0.0135], ["N", 0.9954, 0.3305, 0.013], ["Ga", 0.1665, 0.6667, 0.0553], ["Ga", 0.3342, 0.0003, 0.0549], ["Ga", 0.1669, 0.1659, 0.055], ["Ga", 0.3333, 0.4999, 0.0556], ["Ga", 0.5, 0.8341, 0.0548], ["Ga", 0.5001, 0.3333, 0.0553], ["Ga", 0.6669, 0.6666, 0.0553], ["Ga", 0.8336, 0.0005, 0.0549], ["Ga", 0.666, 0.1663, 0.0548], ["Ga", 0.8333, 0.5, 0.0556], ["Ga", 0.0005, 0.8334, 0.055], ["Ga", 0.9986, 0.3327, 0.0549], ["N", 0.0, 0.5, 0.0689], ["N", 0.1667, 0.8333, 0.0689], ["N", 0.0, 0.0, 0.0689], ["N", 0.1667, 0.3333, 0.0689], ["N", 0.3333, 0.6667, 0.0689], ["N", 0.3333, 0.1667, 0.0689], ["N", 0.5, 0.5, 0.0689], ["N", 0.6667, 0.8333, 0.0689], ["N", 0.5, 0.0, 0.0689], ["N", 0.6667, 0.3333, 0.0689], ["N", 0.8333, 0.6667, 0.0689], ["N", 0.8333, 0.1667, 0.0689], ["Ga", 0.0, 0.5, 0.1105], ["Ga", 0.1667, 0.8333, 0.1105], ["Ga", 0.0, 0.0, 0.1105], ["Ga", 0.1667, 0.3333, 0.1105], ["Ga", 0.3333, 0.6667, 0.1105], ["Ga", 0.3333, 0.1667, 0.1105], ["Ga", 0.5, 0.5, 0.1105], ["Ga", 0.6667, 0.8333, 0.1105], ["Ga", 0.5, 0.0, 0.1105], ["Ga", 0.6667, 0.3333, 0.1105], ["Ga", 0.8333, 0.6667, 0.1105], ["Ga", 0.8333, 0.1667, 0.1105], ["N", 0.1667, 0.6667, 0.1241], ["N", 0.3333, 1.0, 0.1241], ["N", 0.1667, 0.1667, 0.1241], ["N", 0.3333, 0.5, 0.1241], ["N", 0.5, 0.8333, 0.1241], ["N", 0.5, 0.3333, 0.1241], ["N", 0.6667, 0.6667, 0.1241], ["N", 0.8333, 1.0, 0.1241], ["N", 0.6667, 0.1667, 0.1241], ["N", 0.8333, 0.5, 0.1241], ["N", 0.0, 0.8333, 0.1241], ["N", 1.0, 0.3333, 0.1241], ["Ga", 0.1667, 0.6667, 0.1658], ["Ga", 0.3333, 1.0, 0.1658], ["Ga", 0.1667, 0.1667, 0.1658], ["Ga", 0.3333, 0.5, 0.1658], ["Ga", 0.5, 0.8333, 0.1658], ["Ga", 0.5, 0.3333, 0.1658], ["Ga", 0.6667, 0.6667, 0.1658], ["Ga", 0.8333, 1.0, 0.1658], ["Ga", 0.6667, 0.1667, 0.1658], ["Ga", 0.8333, 0.5, 0.1658], ["Ga", 0.0, 0.8333, 0.1658], ["Ga", 1.0, 0.3333, 0.1658], ["N", 0.0, 0.5, 0.1794], ["N", 0.1667, 0.8333, 0.1794], ["N", 0.0, 0.0, 0.1794], ["N", 0.1667, 0.3333, 0.1794], ["N", 0.3333, 0.6667, 0.1794], ["N", 0.3333, 0.1667, 0.1794], ["N", 0.5, 0.5, 0.1794], ["N", 0.6667, 0.8333, 0.1794], ["N", 0.5, 0.0, 0.1794], ["N", 0.6667, 0.3333, 0.1794], ["N", 0.8333, 0.6667, 0.1794], ["N", 0.8333, 0.1667, 0.1794], ["Ga", 0.0, 0.5, 0.221], ["Ga", 0.1667, 0.8333, 0.221], ["Ga", 0.0, 0.0, 0.221], ["Ga", 0.1667, 0.3333, 0.221], ["Ga", 0.3333, 0.6667, 0.221], ["Ga", 0.3333, 0.1667, 0.221], ["Ga", 0.5, 0.5, 0.221], ["Ga", 0.6667, 0.8333, 0.221], ["Ga", 0.5, 0.0, 0.221], ["Ga", 0.6667, 0.3333, 0.221], ["Ga", 0.8333, 0.6667, 0.221], ["Ga", 0.8333, 0.1667, 0.221], ["N", 0.1667, 0.6667, 0.2347], ["N", 0.3333, 1.0, 0.2347], ["N", 0.1667, 0.1667, 0.2347], ["N", 0.3333, 0.5, 0.2347], ["N", 0.5, 0.8333, 0.2347], ["N", 0.5, 0.3333, 0.2347], ["N", 0.6667, 0.6667, 0.2347], ["N", 0.8333, 1.0, 0.2347], ["N", 0.6667, 0.1667, 0.2347], ["N", 0.8333, 0.5, 0.2347], ["N", 0.0, 0.8333, 0.2347], ["N", 1.0, 0.3333, 0.2347], ["H", 0.3333, 1.0, 0.2564], ["H", 0.1667, 0.1667, 0.2564], ["H", 0.3333, 0.5, 0.2564], ["H", 0.5, 0.8333, 0.2564], ["H", 0.6667, 0.6667, 0.2564], ["H", 0.6667, 0.1667, 0.2564], ["H", 0.8333, 0.5, 0.2564], ["H", 0.0, 0.8333, 0.2564], ["H", 1.0, 0.3333, 0.2564], ["O", 0.817, 0.1316, 0.6351], ["Ta", 0.4913, 0.146, 0.6615], ["O", 0.3216, 0.7805, 0.791], ["O", 0.1192, 0.5972, 0.8613], ["O", 0.5884, 0.0493, 0.788], ["O", 0.2688, 0.3921, 0.8613], ["O", 0.7154, 0.5945, 0.8383], ["O", 0.1838, 0.3625, 0.6365], ["O", 0.8353, 0.6665, 0.6352], ["O", 0.3623, 0.1777, 0.9613], ["O", 0.0208, 0.6781, 0.8111], ["O", 0.0479, 0.157, 0.8821], ["O", 0.537, 0.0671, 0.8509], ["Ta", 0.8396, 0.4792, 0.9334], ["O", 0.8148, 0.6996, 0.7818], ["Ta", 0.5963, 0.9472, 0.861], ["O", 0.1787, 0.0946, 0.8467], ["O", 0.5105, 0.5082, 0.6363], ["Ta", 0.614, 0.2211, 0.7849], ["O", 0.9479, 0.7376, 0.8644], ["O", 0.6503, 0.0051, 0.9042], ["O", 0.9948, 0.6168, 0.9112], ["O", 0.5108, 0.6646, 0.7646], ["O", 0.1737, 0.7936, 0.725], ["Ta", 0.6917, 0.0218, 0.6632], ["Ta", 0.2467, 0.2092, 0.8832], ["Ta", 0.5127, 0.6808, 0.6616], ["O", 0.344, 0.3557, 0.9154], ["O", 0.6387, 0.6438, 0.6799], ["O", 0.5734, 0.8473, 0.8272], ["O", 0.3814, 0.0211, 0.6881], ["Ta", 0.6603, 0.1227, 0.9321], ["Sc", 0.3741, 0.0979, 0.8408], ["O", 0.1155, 0.3796, 0.7507], ["Sc", 0.5354, 0.8485, 0.7871], ["O", 0.6492, 0.3389, 0.6377], ["O", 0.4203, 0.2433, 0.8686], ["Ta", 0.4857, 0.3321, 0.7262], ["O", 0.8006, 0.0312, 0.6933], ["Ta", 0.1718, 0.5203, 0.6597], ["O", 0.025, 0.2174, 0.8201], ["Ta", 0.1943, 0.6803, 0.8182], ["O", 0.3234, 0.4333, 0.7872], ["Sc", 0.5074, 0.332, 0.9348], ["O", 0.8106, 0.8036, 0.9056], ["O", 0.979, 0.9529, 0.6359], ["O", 0.5018, 0.0053, 0.9588], ["Ta", 0.6926, 0.7021, 0.7543], ["O", 0.3088, 0.6559, 0.7327], ["Ta", 0.0618, 0.6255, 0.7077], ["O", 0.7363, 0.9003, 0.7712], ["Ta", 0.98, 0.0776, 0.8459], ["O", 0.3502, 0.6591, 0.6346], ["O", 0.8383, 0.1959, 0.7518], ["Ta", 0.9584, 0.3812, 0.7669], ["O", 0.803, 0.3547, 0.7923], ["O", 0.5204, 0.8376, 0.6806], ["O", 0.6755, 0.8145, 0.9612], ["O", 0.312, 0.6324, 0.9619], ["Sc", 0.3235, 0.3374, 0.6593], ["O", 0.5191, 0.1687, 0.9192], ["O", 0.9904, 0.0715, 0.7354], ["O", 0.8368, 0.6663, 0.9602], ["Ta", 0.0001, 0.8195, 0.6561], ["Ta", 0.8783, 0.7189, 0.8205], ["O", 0.7894, 0.14, 0.9609], ["Sc", 0.7232, 0.6301, 0.8806], ["O", 0.0414, 0.5132, 0.6338], ["O", 0.5796, 0.9438, 0.7334], ["O", 0.5737, 0.25, 0.747], ["O", 0.9603, 0.5098, 0.7414], ["Ta", 0.1169, 0.7481, 0.8763], ["O", 0.5139, 0.3283, 0.686], ["O", 0.4352, 0.7869, 0.8769], ["Ta", 0.7715, 0.006, 0.7364], ["O", 0.477, 0.4902, 0.9612], ["Ta", 0.3606, 0.5895, 0.8738], ["O", 0.3455, 0.5215, 0.6773], ["O", 0.6291, 0.5153, 0.7388], ["O", 0.6942, 0.4931, 0.9128], ["O", 0.222, 0.0686, 0.9083], ["O", 0.054, 0.4509, 0.6913], ["Sc", 0.2072, 0.3992, 0.82], ["O", 0.244, 0.8284, 0.9077], ["O", 0.2353, 0.8536, 0.8443], ["O", 0.356, 0.1838, 0.6382], ["Sc", 0.3235, 0.0094, 0.9353], ["O", 0.1775, 0.2175, 0.6869], ["Sc", 0.1729, 0.6749, 0.9383], ["O", 0.9819, 0.9743, 0.9605], ["O", 0.6492, 0.8397, 0.6363], ["O", 0.7656, 0.8192, 0.724], ["O", 0.0653, 0.9247, 0.6903], ["O", 0.7962, 0.0266, 0.8565], ["Ta", 0.3121, 0.5067, 0.7517], ["O", 0.1955, 0.8358, 0.9618], ["O", 0.1451, 0.8295, 0.6357], ["O", 0.4776, 0.2192, 0.8071], ["Ta", 0.3127, 0.47, 0.9424], ["O", 0.5108, 0.0212, 0.6356], ["O", 0.9932, 0.5206, 0.9614], ["Ta", 0.829, 0.8214, 0.9442], ["O", 0.0958, 0.4905, 0.7988], ["O", 0.3069, 0.1612, 0.733], ["Sc", 0.3761, 0.8425, 0.7117], ["O", 0.8073, 0.3134, 0.9181], ["O", 0.9311, 0.6436, 0.6842], ["Sc", 0.6888, 0.5141, 0.6602], ["O", 0.6564, 0.1598, 0.6787], ["O", 0.921, 0.9026, 0.8254], ["O", 0.6811, 0.3662, 0.9617], ["O", 0.5296, 0.6046, 0.8813], ["O", 0.2612, 0.5514, 0.9105], ["O", 0.222, 0.6969, 0.6801], ["Ta", 0.1318, 0.0841, 0.7138], ["O", 0.3724, 0.419, 0.7265], ["O", 0.315, 0.6074, 0.8335], ["O", 0.1641, 0.3373, 0.962]]}, "definitions": "The barrier for holes is the channel's valence edge less the insulator's, and that for electrons is the insulator's conduction edge less the channel's. By our own rule, the glass's valence edge passes over one filled level for every 20 anions, which in oxides usually puts it 0.2 to 0.7 eV under the highest, and with nitrogen can put it further. Its conduction edge passes over up to as many empty levels that are spread over fewer than ten atoms.", "run_times": ["r²SCAN and HSE06 on the channel's crystal (4 atoms): 11 s on 16 vCPUs (Intel Xeon).", "melt, quench and vibrations of the glass with PET-MAD, 6 runs (96 atoms): 1,505 to 1,688 s each on 4 vCPUs (AMD EPYC).", "r²SCAN relaxation of the glass in the DFT code, 6 runs (96 atoms): 323 to 549 s each on 16 vCPUs (Intel Xeon).", "levels of the glass in the DFT code, once with HSE06 and twice with dielectric-dependent PBE0, 6 runs (96 atoms): 288 to 812 s each on 16 vCPUs (Intel Xeon).", "melt and quench of the insulator on the channel with PET-MAD, 10 runs (286 atoms): 1,160 to 1,697 s each on 16 vCPUs (AMD EPYC).", "r²SCAN relaxation of the stack in the DFT code, 10 runs (376 atoms): 507 to 1,589 s each on 16 vCPUs (Intel Xeon)."]}